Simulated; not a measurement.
{"material": "amorphous La₀.₈Hf₀.₂O₁.₃₇N₀.₁₅ on 4H-SiC", "family": "amorphous insulators on GaN and silicon carbide", "design": {"channel": "4H-SiC", "host": "La", "guest": "Hf", "share": 0.2, "nitrogen": 0.1}, "what": "one periodic stack of amorphous La₀.₈Hf₀.₂O₁.₃₇N₀.₁₅ and 4H-SiC(0001), with two interfaces", "formula": "Hf7La28C120H24N6O59Si120", "method": "Quenched from the melt with the learned potential PET-MAD, and partly relaxed in r²SCAN with the channel's inner planes held. The barriers use this stack's line-up, HSE06 edges for the channel, and dielectric-dependent PBE0 edges for the vibrating glass. The channel is two mirrored halves, whose backs are capped with hydrogen and face each other across a gap.", "check_against_measurements": {"summary": "Barriers for holes were compared with 18 photoemission values from three groups, mostly of simple oxides on GaN. A change of insulator within one group's values was 0.63 eV off, against 1.03 eV for predicting no change, but among the metal oxides alone it was hardly better than predicting no change. Barriers for electrons failed the same check (1.6 eV off, no better than no change), and oxynitrides, the interface's own dipole and the other properties are unchecked.", "properties": {"barrier for holes": {"bar": "missed, with an error in a change of 0.63 eV, where 0.5 was allowed and predicting no change gives 1.03", "least_change_taken_as_resolved": "0.65 eV"}}, "failed": {"barrier for electrons": "an error in a change of 1.63 eV, against a bar of 0.50 and 1.60 for predicting no change"}}, "known_limit": "Against 12 measured cases on GaN and SiC, ten of this method's conduction edges were within about 0.8 eV, as often high as low. MgO's was about 3 eV too low, and that of an oxide of Al and Ti 1.5 eV too high. So a change in the barrier for electrons between insulators was no better than predicting none.", "caveats": ["By our own rule, a cell is partly crystallised if its cations' strongest Bragg peak is over half a perfect crystal's. Glassy ones have 0.15 to 0.4 of it, and some lie between.", "The hybrid's gaps of these glasses can miss those of real films by about 2 eV either way. Silica's is 9.9 eV against a measured 8.9 (Afanas'ev and Stesmans, 2000), and MgO's barriers on GaN are 2.3 eV for holes and 0.1 for electrons, against a measured 1.2 and 2.8 (Supardan and colleagues, 2019)."], "caution": "Some of these results are doubtful; see the notes after them.", "quench_ps": 13.8, "partly_crystallised": false, "strongest_bragg_peak_of_the_cations": 0.339, "barriers_ev": {"electrons": -0.366, "holes": 1.314}, "r2scan_gap_at_one_k_point_ev": 2.028, "largest_force_left_ev_angstrom": 0.229, "structure_from_learned_potential": {"lattice_angstrom": [[9.228, 5.328, 0.0], [-9.228, 5.328, 0.0], [0.0, 0.0, 46.323]], "sites_fractional": [["Si", 0.0009, 0.4992, 0.5919], ["Si", 0.1678, 0.8331, 0.5923], ["Si", 0.0017, 0.0065, 0.5917], ["Si", 0.1705, 0.3357, 0.5909], ["Si", 0.3329, 0.6713, 0.5916], ["Si", 0.3357, 0.1687, 0.5939], ["Si", 0.5016, 0.503, 0.5923], ["Si", 0.6674, 0.8365, 0.5914], ["Si", 0.5054, 0.0049, 0.5911], ["Si", 0.6694, 0.3409, 0.5916], ["Si", 0.8361, 0.6726, 0.5923], ["Si", 0.8358, 0.1678, 0.5908], ["C", 0.1653, 0.667, 0.5779], ["C", 0.3355, 0.0019, 0.5792], ["C", 0.1709, 0.1696, 0.5782], ["C", 0.3361, 0.5038, 0.5782], ["C", 0.5014, 0.8368, 0.5779], ["C", 0.5007, 0.3356, 0.5791], ["C", 0.6679, 0.6687, 0.5784], ["C", 0.834, 0.0019, 0.5776], ["C", 0.6705, 0.1732, 0.5781], ["C", 0.8356, 0.5048, 0.5786], ["C", 0.0024, 0.8379, 0.5788], ["C", 0.0024, 0.3338, 0.578], ["Si", 0.1662, 0.6667, 0.5373], ["Si", 0.3333, 0.0003, 0.5378], ["Si", 0.1677, 0.167, 0.5374], ["Si", 0.3339, 0.5007, 0.5374], ["Si", 0.5, 0.8338, 0.5372], ["Si", 0.4998, 0.3335, 0.5377], ["Si", 0.6667, 0.6667, 0.5375], ["Si", 0.8334, 0.0002, 0.5371], ["Si", 0.6673, 0.168, 0.5372], ["Si", 0.8337, 0.501, 0.5375], ["Si", 0.0003, 0.834, 0.5377], ["Si", 0.0005, 0.3334, 0.5372], ["C", 0.1667, 0.5, 0.5238], ["C", 0.3333, 0.8333, 0.5238], ["C", 0.1667, 1.0, 0.5238], ["C", 0.3333, 0.3333, 0.5238], ["C", 0.5, 0.6667, 0.5238], ["C", 0.5, 0.1667, 0.5238], ["C", 0.6667, 0.5, 0.5238], ["C", 0.8333, 0.8333, 0.5238], ["C", 0.6667, 1.0, 0.5238], ["C", 0.8333, 0.3333, 0.5238], ["C", 0.0, 0.6667, 0.5238], ["C", 0.0, 0.1667, 0.5238], ["Si", 0.1667, 0.5, 0.4829], ["Si", 0.3333, 0.8333, 0.4829], ["Si", 0.1667, 1.0, 0.4829], ["Si", 0.3333, 0.3333, 0.4829], ["Si", 0.5, 0.6667, 0.4829], ["Si", 0.5, 0.1667, 0.4829], ["Si", 0.6667, 0.5, 0.4829], ["Si", 0.8333, 0.8333, 0.4829], ["Si", 0.6667, 1.0, 0.4829], ["Si", 0.8333, 0.3333, 0.4829], ["Si", 0.0, 0.6667, 0.4829], ["Si", 0.0, 0.1667, 0.4829], ["C", 0.1667, 0.6667, 0.4693], ["C", 0.3333, 0.0, 0.4693], ["C", 0.1667, 0.1667, 0.4693], ["C", 0.3333, 0.5, 0.4693], ["C", 0.5, 0.8333, 0.4693], ["C", 0.5, 0.3333, 0.4693], ["C", 0.6667, 0.6667, 0.4693], ["C", 0.8333, 0.0, 0.4693], ["C", 0.6667, 0.1667, 0.4693], ["C", 0.8333, 0.5, 0.4693], ["C", 0.0, 0.8333, 0.4693], ["C", 0.0, 0.3333, 0.4693], ["Si", 0.1667, 0.6667, 0.4285], ["Si", 0.3333, 0.0, 0.4285], ["Si", 0.1667, 0.1667, 0.4285], ["Si", 0.3333, 0.5, 0.4285], ["Si", 0.5, 0.8333, 0.4285], ["Si", 0.5, 0.3333, 0.4285], ["Si", 0.6667, 0.6667, 0.4285], ["Si", 0.8333, 0.0, 0.4285], ["Si", 0.6667, 0.1667, 0.4285], ["Si", 0.8333, 0.5, 0.4285], ["Si", 0.0, 0.8333, 0.4285], ["Si", 0.0, 0.3333, 0.4285], ["C", 1.0, 0.5, 0.4151], ["C", 0.1667, 0.8333, 0.4151], ["C", 0.0, 0.0, 0.4151], ["C", 0.1667, 0.3333, 0.4151], ["C", 0.3333, 0.6667, 0.4151], ["C", 0.3333, 0.1667, 0.4151], ["C", 0.5, 0.5, 0.4151], ["C", 0.6667, 0.8333, 0.4151], ["C", 0.5, 1.0, 0.4151], ["C", 0.6667, 0.3333, 0.4151], ["C", 0.8333, 0.6667, 0.4151], ["C", 0.8333, 0.1667, 0.4151], ["Si", 1.0, 0.5, 0.3742], ["Si", 0.1667, 0.8333, 0.3742], ["Si", 0.0, 0.0, 0.3742], ["Si", 0.1667, 0.3333, 0.3742], ["Si", 0.3333, 0.6667, 0.3742], ["Si", 0.3333, 0.1667, 0.3742], ["Si", 0.5, 0.5, 0.3742], ["Si", 0.6667, 0.8333, 0.3742], ["Si", 0.5, 1.0, 0.3742], ["Si", 0.6667, 0.3333, 0.3742], ["Si", 0.8333, 0.6667, 0.3742], ["Si", 0.8333, 0.1667, 0.3742], ["C", 0.1667, 0.6667, 0.3606], ["C", 0.3333, 0.0, 0.3606], ["C", 0.1667, 0.1667, 0.3606], ["C", 0.3333, 0.5, 0.3606], ["C", 0.5, 0.8333, 0.3606], ["C", 0.5, 0.3333, 0.3606], ["C", 0.6667, 0.6667, 0.3606], ["C", 0.8333, 0.0, 0.3606], ["C", 0.6667, 0.1667, 0.3606], ["C", 0.8333, 0.5, 0.3606], ["C", 0.0, 0.8333, 0.3606], ["C", 0.0, 0.3333, 0.3606], ["H", 0.1667, 0.6667, 0.3375], ["H", 0.3333, 0.0, 0.3375], ["H", 0.1667, 0.1667, 0.3375], ["H", 0.3333, 0.5, 0.3375], ["H", 0.5, 0.8333, 0.3375], ["H", 0.5, 0.3333, 0.3375], ["H", 0.6667, 0.6667, 0.3375], ["H", 0.8333, 0.0, 0.3375], ["H", 0.6667, 0.1667, 0.3375], ["H", 0.8333, 0.5, 0.3375], ["H", 0.0, 0.8333, 0.3375], ["H", 0.0, 0.3333, 0.3375], ["Si", 0.9929, 0.4957, 0.0005], ["Si", 0.1681, 0.8419, 0.0], ["Si", 0.9979, 0.0008, 0.9995], ["Si", 0.1577, 0.3291, 0.9999], ["Si", 0.3296, 0.6677, 0.9973], ["Si", 0.332, 0.1708, 0.999], ["Si", 0.5064, 0.5042, 0.9996], ["Si", 0.6646, 0.8347, 0.9995], ["Si", 0.4965, 0.0018, 0.0009], ["Si", 0.6628, 0.3338, 0.0014], ["Si", 0.8389, 0.6678, 0.0005], ["Si", 0.8278, 0.167, 0.0003], ["C", 0.1633, 0.6679, 0.0117], ["C", 0.3323, 0.005, 0.014], ["C", 0.1638, 0.1666, 0.0133], ["C", 0.3315, 0.4998, 0.0111], ["C", 0.496, 0.8317, 0.0129], ["C", 0.4972, 0.3351, 0.0136], ["C", 0.6702, 0.6702, 0.0132], ["C", 0.8318, 0.0016, 0.0129], ["C", 0.6642, 0.1671, 0.0143], ["C", 0.8312, 0.4994, 0.0146], ["C", 0.0009, 0.8374, 0.0138], ["C", 0.9956, 0.3321, 0.0141], ["Si", 0.1665, 0.6671, 0.0536], ["Si", 0.333, 0.0011, 0.0545], ["Si", 0.1662, 0.1665, 0.0542], ["Si", 0.3331, 0.5002, 0.0534], ["Si", 0.4989, 0.8324, 0.0539], ["Si", 0.4991, 0.3335, 0.0544], ["Si", 0.6673, 0.6673, 0.0542], ["Si", 0.8332, 0.0002, 0.0541], ["Si", 0.6664, 0.1666, 0.0547], ["Si", 0.8331, 0.4999, 0.0548], ["Si", 0.0003, 0.8344, 0.0544], ["Si", 0.9991, 0.3329, 0.0546], ["C", 0.1667, 0.5, 0.0678], ["C", 0.3333, 0.8333, 0.0678], ["C", 0.1667, 1.0, 0.0678], ["C", 0.3333, 0.3333, 0.0678], ["C", 0.5, 0.6667, 0.0678], ["C", 0.5, 0.1667, 0.0678], ["C", 0.6667, 0.5, 0.0678], ["C", 0.8333, 0.8333, 0.0678], ["C", 0.6667, 1.0, 0.0678], ["C", 0.8333, 0.3333, 0.0678], ["C", 0.0, 0.6667, 0.0678], ["C", 0.0, 0.1667, 0.0678], ["Si", 0.1667, 0.5, 0.1087], ["Si", 0.3333, 0.8333, 0.1087], ["Si", 0.1667, 1.0, 0.1087], ["Si", 0.3333, 0.3333, 0.1087], ["Si", 0.5, 0.6667, 0.1087], ["Si", 0.5, 0.1667, 0.1087], ["Si", 0.6667, 0.5, 0.1087], ["Si", 0.8333, 0.8333, 0.1087], ["Si", 0.6667, 1.0, 0.1087], ["Si", 0.8333, 0.3333, 0.1087], ["Si", 0.0, 0.6667, 0.1087], ["Si", 0.0, 0.1667, 0.1087], ["C", 0.1667, 0.6667, 0.1223], ["C", 0.3333, 0.0, 0.1223], ["C", 0.1667, 0.1667, 0.1223], ["C", 0.3333, 0.5, 0.1223], ["C", 0.5, 0.8333, 0.1223], ["C", 0.5, 0.3333, 0.1223], ["C", 0.6667, 0.6667, 0.1223], ["C", 0.8333, 0.0, 0.1223], ["C", 0.6667, 0.1667, 0.1223], ["C", 0.8333, 0.5, 0.1223], ["C", 0.0, 0.8333, 0.1223], ["C", 0.0, 0.3333, 0.1223], ["Si", 0.1667, 0.6667, 0.1631], ["Si", 0.3333, 0.0, 0.1631], ["Si", 0.1667, 0.1667, 0.1631], ["Si", 0.3333, 0.5, 0.1631], ["Si", 0.5, 0.8333, 0.1631], ["Si", 0.5, 0.3333, 0.1631], ["Si", 0.6667, 0.6667, 0.1631], ["Si", 0.8333, 0.0, 0.1631], ["Si", 0.6667, 0.1667, 0.1631], ["Si", 0.8333, 0.5, 0.1631], ["Si", 0.0, 0.8333, 0.1631], ["Si", 0.0, 0.3333, 0.1631], ["C", 1.0, 0.5, 0.1765], ["C", 0.1667, 0.8333, 0.1765], ["C", 0.0, 0.0, 0.1765], ["C", 0.1667, 0.3333, 0.1765], ["C", 0.3333, 0.6667, 0.1765], ["C", 0.3333, 0.1667, 0.1765], ["C", 0.5, 0.5, 0.1765], ["C", 0.6667, 0.8333, 0.1765], ["C", 0.5, 1.0, 0.1765], ["C", 0.6667, 0.3333, 0.1765], ["C", 0.8333, 0.6667, 0.1765], ["C", 0.8333, 0.1667, 0.1765], ["Si", 1.0, 0.5, 0.2174], ["Si", 0.1667, 0.8333, 0.2174], ["Si", 0.0, 0.0, 0.2174], ["Si", 0.1667, 0.3333, 0.2174], ["Si", 0.3333, 0.6667, 0.2174], ["Si", 0.3333, 0.1667, 0.2174], ["Si", 0.5, 0.5, 0.2174], ["Si", 0.6667, 0.8333, 0.2174], ["Si", 0.5, 1.0, 0.2174], ["Si", 0.6667, 0.3333, 0.2174], ["Si", 0.8333, 0.6667, 0.2174], ["Si", 0.8333, 0.1667, 0.2174], ["C", 0.1667, 0.6667, 0.231], ["C", 0.3333, 0.0, 0.231], ["C", 0.1667, 0.1667, 0.231], ["C", 0.3333, 0.5, 0.231], ["C", 0.5, 0.8333, 0.231], ["C", 0.5, 0.3333, 0.231], ["C", 0.6667, 0.6667, 0.231], ["C", 0.8333, 0.0, 0.231], ["C", 0.6667, 0.1667, 0.231], ["C", 0.8333, 0.5, 0.231], ["C", 0.0, 0.8333, 0.231], ["C", 0.0, 0.3333, 0.231], ["H", 0.1667, 0.6667, 0.2541], ["H", 0.3333, 0.0, 0.2541], ["H", 0.1667, 0.1667, 0.2541], ["H", 0.3333, 0.5, 0.2541], ["H", 0.5, 0.8333, 0.2541], ["H", 0.5, 0.3333, 0.2541], ["H", 0.6667, 0.6667, 0.2541], ["H", 0.8333, 0.0, 0.2541], ["H", 0.6667, 0.1667, 0.2541], ["H", 0.8333, 0.5, 0.2541], ["H", 0.0, 0.8333, 0.2541], ["H", 0.0, 0.3333, 0.2541], ["La", 0.0119, 0.2137, 0.6634], ["O", 0.8355, 0.6788, 0.6281], ["La", 0.0539, 0.8821, 0.797], ["O", 0.9747, 0.476, 0.965], ["O", 0.5146, 0.8997, 0.8671], ["O", 0.7581, 0.7097, 0.8761], ["La", 0.5413, 0.6863, 0.8627], ["O", 0.173, 0.8622, 0.9646], ["O", 0.6718, 0.3471, 0.6284], ["O", 0.018, 0.8403, 0.9129], ["La", 0.229, 0.1964, 0.7402], ["La", 0.6836, 0.4436, 0.7552], ["O", 0.8134, 0.7092, 0.7753], ["O", 0.8243, 0.1722, 0.9641], ["Hf", 0.9713, 0.1503, 0.9347], ["Hf", 0.702, 0.7222, 0.6568], ["O", 0.8659, 0.8848, 0.6796], ["O", 0.636, 0.1735, 0.9132], ["N", 0.2301, 0.6043, 0.7512], ["La", 0.8723, 0.5719, 0.8663], ["N", 0.1426, 0.1689, 0.9104], ["La", 0.7355, 0.1334, 0.8718], ["O", 0.8636, 0.6701, 0.966], ["La", 0.9566, 0.5968, 0.6631], ["O", 0.0943, 0.9403, 0.7444], ["O", 0.3372, 0.1683, 0.6293], ["Hf", 0.6935, 0.8111, 0.7878], ["O", 0.948, 0.304, 0.9118], ["O", 0.1731, 0.4591, 0.6826], ["O", 0.1348, 0.3157, 0.9645], ["La", 0.8707, 0.7798, 0.724], ["O", 0.7298, 0.5685, 0.681], ["O", 0.7747, 0.293, 0.7527], ["O", 0.6667, 0.8395, 0.9642], ["N", 0.327, 0.6772, 0.6282], ["O", 0.4471, 0.8503, 0.7121], ["N", 0.5147, 0.6548, 0.8078], ["La", 0.4412, 0.626, 0.7248], ["O", 0.8099, 0.9881, 0.9099], ["O", 0.9906, 0.4851, 0.6267], ["La", 0.2836, 0.6365, 0.7992], ["O", 0.5061, 0.6745, 0.9124], ["O", 0.1669, 0.829, 0.6277], ["O", 0.873, 0.9297, 0.8136], ["O", 0.5264, 0.3109, 0.7908], ["O", 0.0051, 0.0249, 0.6266], ["La", 0.0766, 0.6664, 0.9331], ["O", 0.8309, 0.5066, 0.9145], ["O", 0.6923, 0.326, 0.8587], ["N", 0.5029, 0.6463, 0.6767], ["O", 0.5289, 0.0211, 0.6267], ["La", 0.6498, 0.0489, 0.735], ["O", 0.1703, 0.145, 0.7938], ["La", 0.2701, 0.8679, 0.8623], ["La", 0.962, 0.9627, 0.8707], ["O", 0.4763, 0.4042, 0.7267], ["O", 0.3215, 0.1742, 0.9636], ["Hf", 0.3277, 0.5243, 0.6504], ["O", 0.6819, 0.006, 0.7868], ["La", 0.0109, 0.422, 0.7278], ["Hf", 0.1837, 0.0243, 0.9343], ["O", 0.4992, 0.5041, 0.6284], ["La", 0.5018, 0.0863, 0.8016], ["La", 0.5371, 0.9056, 0.9304], ["La", 0.9672, 0.1822, 0.8001], ["O", 0.1645, 0.8072, 0.6861], ["O", 0.1775, 0.4081, 0.8205], ["O", 0.6619, 0.3341, 0.9665], ["O", 0.229, 0.1991, 0.6882], ["La", 0.3898, 0.8554, 0.6632], ["O", 0.6701, 0.8368, 0.6264], ["O", 0.1188, 0.6159, 0.879], ["O", 0.1777, 0.3399, 0.6267], ["O", 0.0004, 0.006, 0.9631], ["O", 0.4469, 0.0393, 0.7548], ["O", 0.5259, 0.5148, 0.9641], ["La", 0.4907, 0.3483, 0.6746], ["O", 0.3903, 0.4205, 0.8694], ["O", 0.9377, 0.601, 0.7264], ["O", 0.2795, 0.859, 0.8082], ["Hf", 0.6869, 0.1982, 0.6503], ["O", 0.3759, 0.1307, 0.8455], ["La", 0.1308, 0.3767, 0.8722], ["La", 0.2387, 0.8236, 0.7348], ["La", 0.7536, 0.7263, 0.9313], ["O", 0.8325, 0.1646, 0.6267], ["O", 0.8419, 0.2756, 0.6814], ["La", 0.3667, 0.3378, 0.8194], ["O", 0.0326, 0.2246, 0.7457], ["O", 0.6692, 0.8152, 0.7438], ["O", 0.0368, 0.8125, 0.8459], ["O", 0.531, 0.1432, 0.6795], ["O", 0.3216, 0.6627, 0.9613], ["O", 0.3227, 0.0095, 0.9062], ["Hf", 0.7918, 0.3274, 0.9378], ["La", 0.3406, 0.4666, 0.9368], ["N", 0.9514, 0.1747, 0.8522], ["La", 0.1456, 0.9908, 0.6591], ["La", 0.4768, 0.2485, 0.887], ["O", 0.4917, 0.0035, 0.9664]]}, "structure_after_r2scan": {"lattice_angstrom": [[9.228, 5.328, 0.0], [-9.228, 5.328, 0.0], [0.0, 0.0, 46.323]], "sites_fractional": [["Si", 0.9987, 0.4962, 0.5913], ["Si", 0.1642, 0.8287, 0.5914], ["Si", 0.0034, 0.0014, 0.5926], ["Si", 0.1662, 0.3296, 0.5906], ["Si", 0.3286, 0.6648, 0.5922], ["Si", 0.3371, 0.1688, 0.592], ["Si", 0.4987, 0.4984, 0.5922], ["Si", 0.6651, 0.8335, 0.5921], ["Si", 0.503, 0.0015, 0.5906], ["Si", 0.6689, 0.338, 0.5918], ["Si", 0.8336, 0.6693, 0.5921], ["Si", 0.8345, 0.1654, 0.5906], ["C", 0.1641, 0.6638, 0.5776], ["C", 0.3337, 0.999, 0.5788], ["C", 0.169, 0.1657, 0.5779], ["C", 0.333, 0.499, 0.5783], ["C", 0.4987, 0.8326, 0.5784], ["C", 0.5022, 0.3348, 0.5783], ["C", 0.6653, 0.6663, 0.5788], ["C", 0.8341, 0.9987, 0.5786], ["C", 0.6688, 0.1699, 0.5781], ["C", 0.834, 0.5022, 0.5784], ["C", 1.0, 0.8339, 0.5784], ["C", 0.0003, 0.3312, 0.5777], ["Si", 0.1661, 0.666, 0.5372], ["Si", 0.3331, 0.9996, 0.5376], ["Si", 0.1671, 0.1662, 0.5373], ["Si", 0.3334, 0.4999, 0.5375], ["Si", 0.4995, 0.8328, 0.5375], ["Si", 0.5004, 0.3337, 0.5374], ["Si", 0.6663, 0.6664, 0.5377], ["Si", 0.8336, 0.9995, 0.5376], ["Si", 0.6671, 0.1676, 0.5372], ["Si", 0.8333, 0.5006, 0.5375], ["Si", 0.9999, 0.8335, 0.5375], ["Si", 0.0001, 0.3329, 0.5371], ["C", 0.1667, 0.5, 0.5238], ["C", 0.3333, 0.8333, 0.5238], ["C", 0.1667, 1.0, 0.5238], ["C", 0.3333, 0.3333, 0.5238], ["C", 0.5, 0.6667, 0.5238], ["C", 0.5, 0.1667, 0.5238], ["C", 0.6667, 0.5, 0.5238], ["C", 0.8333, 0.8333, 0.5238], ["C", 0.6667, 1.0, 0.5238], ["C", 0.8333, 0.3333, 0.5238], ["C", 0.0, 0.6667, 0.5238], ["C", 0.0, 0.1667, 0.5238], ["Si", 0.1667, 0.5, 0.4829], ["Si", 0.3333, 0.8333, 0.4829], ["Si", 0.1667, 1.0, 0.4829], ["Si", 0.3333, 0.3333, 0.4829], ["Si", 0.5, 0.6667, 0.4829], ["Si", 0.5, 0.1667, 0.4829], ["Si", 0.6667, 0.5, 0.4829], ["Si", 0.8333, 0.8333, 0.4829], ["Si", 0.6667, 1.0, 0.4829], ["Si", 0.8333, 0.3333, 0.4829], ["Si", 0.0, 0.6667, 0.4829], ["Si", 0.0, 0.1667, 0.4829], ["C", 0.1667, 0.6667, 0.4693], ["C", 0.3333, 0.0, 0.4693], ["C", 0.1667, 0.1667, 0.4693], ["C", 0.3333, 0.5, 0.4693], ["C", 0.5, 0.8333, 0.4693], ["C", 0.5, 0.3333, 0.4693], ["C", 0.6667, 0.6667, 0.4693], ["C", 0.8333, 0.0, 0.4693], ["C", 0.6667, 0.1667, 0.4693], ["C", 0.8333, 0.5, 0.4693], ["C", 0.0, 0.8333, 0.4693], ["C", 0.0, 0.3333, 0.4693], ["Si", 0.1667, 0.6667, 0.4285], ["Si", 0.3333, 0.0, 0.4285], ["Si", 0.1667, 0.1667, 0.4285], ["Si", 0.3333, 0.5, 0.4285], ["Si", 0.5, 0.8333, 0.4285], ["Si", 0.5, 0.3333, 0.4285], ["Si", 0.6667, 0.6667, 0.4285], ["Si", 0.8333, 0.0, 0.4285], ["Si", 0.6667, 0.1667, 0.4285], ["Si", 0.8333, 0.5, 0.4285], ["Si", 0.0, 0.8333, 0.4285], ["Si", 0.0, 0.3333, 0.4285], ["C", 1.0, 0.5, 0.4151], ["C", 0.1667, 0.8333, 0.4151], ["C", 0.0, 0.0, 0.4151], ["C", 0.1667, 0.3333, 0.4151], ["C", 0.3333, 0.6667, 0.4151], ["C", 0.3333, 0.1667, 0.4151], ["C", 0.5, 0.5, 0.4151], ["C", 0.6667, 0.8333, 0.4151], ["C", 0.5, 1.0, 0.4151], ["C", 0.6667, 0.3333, 0.4151], ["C", 0.8333, 0.6667, 0.4151], ["C", 0.8333, 0.1667, 0.4151], ["Si", 1.0, 0.5, 0.3742], ["Si", 0.1667, 0.8333, 0.3742], ["Si", 0.0, 0.0, 0.3742], ["Si", 0.1667, 0.3333, 0.3742], ["Si", 0.3333, 0.6667, 0.3742], ["Si", 0.3333, 0.1667, 0.3742], ["Si", 0.5, 0.5, 0.3742], ["Si", 0.6667, 0.8333, 0.3742], ["Si", 0.5, 1.0, 0.3742], ["Si", 0.6667, 0.3333, 0.3742], ["Si", 0.8333, 0.6667, 0.3742], ["Si", 0.8333, 0.1667, 0.3742], ["C", 0.1667, 0.6667, 0.3606], ["C", 0.3333, 0.0, 0.3606], ["C", 0.1667, 0.1667, 0.3606], ["C", 0.3333, 0.5, 0.3606], ["C", 0.5, 0.8333, 0.3606], ["C", 0.5, 0.3333, 0.3606], ["C", 0.6667, 0.6667, 0.3606], ["C", 0.8333, 0.0, 0.3606], ["C", 0.6667, 0.1667, 0.3606], ["C", 0.8333, 0.5, 0.3606], ["C", 0.0, 0.8333, 0.3606], ["C", 0.0, 0.3333, 0.3606], ["H", 0.1667, 0.6667, 0.3375], ["H", 0.3333, 0.0, 0.3375], ["H", 0.1667, 0.1667, 0.3375], ["H", 0.3333, 0.5, 0.3375], ["H", 0.5, 0.8333, 0.3375], ["H", 0.5, 0.3333, 0.3375], ["H", 0.6667, 0.6667, 0.3375], ["H", 0.8333, 0.0, 0.3375], ["H", 0.6667, 0.1667, 0.3375], ["H", 0.8333, 0.5, 0.3375], ["H", 0.0, 0.8333, 0.3375], ["H", 0.0, 0.3333, 0.3375], ["Si", 0.9938, 0.4946, 0.0006], ["Si", 0.1685, 0.8401, 0.0003], ["Si", 0.9994, 0.9996, 0.9997], ["Si", 0.1588, 0.3279, 0.0], ["Si", 0.3303, 0.667, 0.9973], ["Si", 0.3331, 0.1692, 0.9994], ["Si", 0.508, 0.5028, 0.9998], ["Si", 0.6658, 0.8335, 0.9996], ["Si", 0.4978, 0.0009, 0.0008], ["Si", 0.664, 0.3324, 0.0012], ["Si", 0.8394, 0.6665, 0.0007], ["Si", 0.8294, 0.1657, 0.0003], ["C", 0.1641, 0.6668, 0.0117], ["C", 0.3334, 0.0034, 0.014], ["C", 0.165, 0.1659, 0.0134], ["C", 0.3327, 0.4991, 0.0109], ["C", 0.4971, 0.8309, 0.0128], ["C", 0.4988, 0.3338, 0.0136], ["C", 0.6709, 0.6692, 0.0133], ["C", 0.8328, 0.0004, 0.0129], ["C", 0.6654, 0.1661, 0.0142], ["C", 0.8317, 0.498, 0.0146], ["C", 0.0016, 0.8362, 0.0139], ["C", 0.9969, 0.3313, 0.0141], ["Si", 0.1664, 0.6668, 0.0537], ["Si", 0.3332, 0.0009, 0.0544], ["Si", 0.1663, 0.1661, 0.0542], ["Si", 0.3333, 0.4999, 0.0534], ["Si", 0.499, 0.8322, 0.0538], ["Si", 0.4995, 0.3331, 0.0543], ["Si", 0.6675, 0.6671, 0.0542], ["Si", 0.8333, 0.0, 0.0541], ["Si", 0.6666, 0.1665, 0.0545], ["Si", 0.833, 0.4995, 0.0547], ["Si", 0.0004, 0.8343, 0.0544], ["Si", 0.9991, 0.3326, 0.0546], ["C", 0.1667, 0.5, 0.0678], ["C", 0.3333, 0.8333, 0.0678], ["C", 0.1667, 1.0, 0.0678], ["C", 0.3333, 0.3333, 0.0678], ["C", 0.5, 0.6667, 0.0678], ["C", 0.5, 0.1667, 0.0678], ["C", 0.6667, 0.5, 0.0678], ["C", 0.8333, 0.8333, 0.0678], ["C", 0.6667, 1.0, 0.0678], ["C", 0.8333, 0.3333, 0.0678], ["C", 0.0, 0.6667, 0.0678], ["C", 0.0, 0.1667, 0.0678], ["Si", 0.1667, 0.5, 0.1087], ["Si", 0.3333, 0.8333, 0.1087], ["Si", 0.1667, 1.0, 0.1087], ["Si", 0.3333, 0.3333, 0.1087], ["Si", 0.5, 0.6667, 0.1087], ["Si", 0.5, 0.1667, 0.1087], ["Si", 0.6667, 0.5, 0.1087], ["Si", 0.8333, 0.8333, 0.1087], ["Si", 0.6667, 1.0, 0.1087], ["Si", 0.8333, 0.3333, 0.1087], ["Si", 0.0, 0.6667, 0.1087], ["Si", 0.0, 0.1667, 0.1087], ["C", 0.1667, 0.6667, 0.1223], ["C", 0.3333, 0.0, 0.1223], ["C", 0.1667, 0.1667, 0.1223], ["C", 0.3333, 0.5, 0.1223], ["C", 0.5, 0.8333, 0.1223], ["C", 0.5, 0.3333, 0.1223], ["C", 0.6667, 0.6667, 0.1223], ["C", 0.8333, 0.0, 0.1223], ["C", 0.6667, 0.1667, 0.1223], ["C", 0.8333, 0.5, 0.1223], ["C", 0.0, 0.8333, 0.1223], ["C", 0.0, 0.3333, 0.1223], ["Si", 0.1667, 0.6667, 0.1631], ["Si", 0.3333, 0.0, 0.1631], ["Si", 0.1667, 0.1667, 0.1631], ["Si", 0.3333, 0.5, 0.1631], ["Si", 0.5, 0.8333, 0.1631], ["Si", 0.5, 0.3333, 0.1631], ["Si", 0.6667, 0.6667, 0.1631], ["Si", 0.8333, 0.0, 0.1631], ["Si", 0.6667, 0.1667, 0.1631], ["Si", 0.8333, 0.5, 0.1631], ["Si", 0.0, 0.8333, 0.1631], ["Si", 0.0, 0.3333, 0.1631], ["C", 1.0, 0.5, 0.1765], ["C", 0.1667, 0.8333, 0.1765], ["C", 0.0, 0.0, 0.1765], ["C", 0.1667, 0.3333, 0.1765], ["C", 0.3333, 0.6667, 0.1765], ["C", 0.3333, 0.1667, 0.1765], ["C", 0.5, 0.5, 0.1765], ["C", 0.6667, 0.8333, 0.1765], ["C", 0.5, 1.0, 0.1765], ["C", 0.6667, 0.3333, 0.1765], ["C", 0.8333, 0.6667, 0.1765], ["C", 0.8333, 0.1667, 0.1765], ["Si", 1.0, 0.5, 0.2174], ["Si", 0.1667, 0.8333, 0.2174], ["Si", 0.0, 0.0, 0.2174], ["Si", 0.1667, 0.3333, 0.2174], ["Si", 0.3333, 0.6667, 0.2174], ["Si", 0.3333, 0.1667, 0.2174], ["Si", 0.5, 0.5, 0.2174], ["Si", 0.6667, 0.8333, 0.2174], ["Si", 0.5, 1.0, 0.2174], ["Si", 0.6667, 0.3333, 0.2174], ["Si", 0.8333, 0.6667, 0.2174], ["Si", 0.8333, 0.1667, 0.2174], ["C", 0.1667, 0.6667, 0.231], ["C", 0.3333, 0.0, 0.231], ["C", 0.1667, 0.1667, 0.231], ["C", 0.3333, 0.5, 0.231], ["C", 0.5, 0.8333, 0.231], ["C", 0.5, 0.3333, 0.231], ["C", 0.6667, 0.6667, 0.231], ["C", 0.8333, 0.0, 0.231], ["C", 0.6667, 0.1667, 0.231], ["C", 0.8333, 0.5, 0.231], ["C", 0.0, 0.8333, 0.231], ["C", 0.0, 0.3333, 0.231], ["H", 0.1667, 0.6667, 0.2541], ["H", 0.3333, 0.0, 0.2541], ["H", 0.1667, 0.1667, 0.2541], ["H", 0.3333, 0.5, 0.2541], ["H", 0.5, 0.8333, 0.2541], ["H", 0.5, 0.3333, 0.2541], ["H", 0.6667, 0.6667, 0.2541], ["H", 0.8333, 0.0, 0.2541], ["H", 0.6667, 0.1667, 0.2541], ["H", 0.8333, 0.5, 0.2541], ["H", 0.0, 0.8333, 0.2541], ["H", 0.0, 0.3333, 0.2541], ["La", 0.992, 0.1703, 0.6632], ["O", 0.8308, 0.6743, 0.6278], ["La", 0.0799, 0.8822, 0.7963], ["O", 0.9774, 0.4742, 0.965], ["O", 0.5262, 0.895, 0.8656], ["O", 0.7677, 0.7053, 0.8756], ["La", 0.5508, 0.6791, 0.8625], ["O", 0.1747, 0.8597, 0.9647], ["O", 0.6726, 0.3409, 0.6286], ["O", 0.0234, 0.839, 0.9132], ["La", 0.2356, 0.1911, 0.7383], ["La", 0.6998, 0.4339, 0.7547], ["O", 0.8381, 0.7011, 0.7746], ["O", 0.828, 0.1693, 0.9641], ["Hf", 0.9774, 0.1475, 0.9348], ["Hf", 0.7053, 0.7188, 0.6571], ["O", 0.8562, 0.8852, 0.6807], ["O", 0.6438, 0.1673, 0.9132], ["N", 0.2541, 0.6002, 0.7507], ["La", 0.8835, 0.5659, 0.8665], ["N", 0.1509, 0.1684, 0.9106], ["La", 0.7483, 0.1281, 0.8725], ["O", 0.8643, 0.6683, 0.9661], ["La", 0.9855, 0.6158, 0.6605], ["O", 0.121, 0.9357, 0.7427], ["O", 0.3499, 0.176, 0.6272], ["Hf", 0.7193, 0.803, 0.7881], ["O", 0.9556, 0.3012, 0.9118], ["O", 0.1465, 0.4371, 0.681], ["O", 0.1362, 0.3129, 0.9645], ["La", 0.8926, 0.7754, 0.7226], ["O", 0.7427, 0.5768, 0.6817], ["O", 0.8, 0.2916, 0.755], ["O", 0.6678, 0.836, 0.9642], ["N", 0.3164, 0.6579, 0.629], ["O", 0.4846, 0.853, 0.7121], ["N", 0.5352, 0.6458, 0.8068], ["La", 0.4698, 0.6245, 0.7255], ["O", 0.8169, 0.9838, 0.9098], ["O", 0.9864, 0.4816, 0.6263], ["La", 0.3068, 0.6344, 0.7987], ["O", 0.5097, 0.6682, 0.9118], ["O", 0.157, 0.8182, 0.6267], ["O", 0.8972, 0.9234, 0.8136], ["O", 0.5515, 0.3063, 0.7919], ["O", 0.0168, 0.0123, 0.6279], ["La", 0.0832, 0.664, 0.9334], ["O", 0.8355, 0.5024, 0.9145], ["O", 0.7065, 0.3203, 0.8582], ["N", 0.4936, 0.626, 0.6761], ["O", 0.5244, 0.0151, 0.6264], ["La", 0.6903, 0.0483, 0.7344], ["O", 0.1874, 0.1429, 0.7922], ["La", 0.2834, 0.8636, 0.8622], ["La", 0.9733, 0.9551, 0.8705], ["O", 0.4869, 0.3966, 0.7276], ["O", 0.3242, 0.1722, 0.9639], ["Hf", 0.308, 0.499, 0.6507], ["O", 0.7081, 0.9984, 0.7882], ["La", 0.0299, 0.4198, 0.7271], ["Hf", 0.1904, 0.0216, 0.9347], ["O", 0.4915, 0.4939, 0.6282], ["La", 0.5301, 0.0814, 0.8011], ["La", 0.5395, 0.9021, 0.9312], ["La", 0.9819, 0.1756, 0.7994], ["O", 0.2056, 0.8115, 0.6847], ["O", 0.1924, 0.4066, 0.8198], ["O", 0.6652, 0.3308, 0.9662], ["O", 0.2354, 0.2039, 0.6867], ["La", 0.427, 0.8383, 0.663], ["O", 0.662, 0.8323, 0.6276], ["O", 0.1317, 0.6142, 0.8807], ["O", 0.1654, 0.3233, 0.6263], ["O", 0.003, 0.0037, 0.9632], ["O", 0.4782, 0.0355, 0.7547], ["O", 0.5286, 0.5125, 0.9643], ["La", 0.504, 0.3582, 0.6734], ["O", 0.4054, 0.4129, 0.8681], ["O", 0.9486, 0.5879, 0.7232], ["O", 0.2994, 0.8551, 0.8075], ["Hf", 0.6768, 0.1843, 0.6504], ["O", 0.3852, 0.1225, 0.8455], ["La", 0.1422, 0.3676, 0.872], ["La", 0.2763, 0.8309, 0.7337], ["La", 0.7595, 0.7255, 0.9315], ["O", 0.8299, 0.1635, 0.6265], ["O", 0.8027, 0.1945, 0.6849], ["La", 0.385, 0.3319, 0.8181], ["O", 0.03, 0.2047, 0.7447], ["O", 0.6979, 0.8119, 0.7442], ["O", 0.0513, 0.8042, 0.8454], ["O", 0.5101, 0.1407, 0.6767], ["O", 0.3219, 0.6629, 0.961], ["O", 0.3271, 0.0002, 0.9066], ["Hf", 0.7969, 0.3239, 0.9381], ["La", 0.3429, 0.4623, 0.9376], ["N", 0.9647, 0.1684, 0.8518], ["La", 0.2023, 0.0066, 0.658], ["La", 0.4862, 0.2416, 0.8866], ["O", 0.4939, 0.0022, 0.9662]]}, "definitions": "The barrier for holes is the channel's valence edge less the insulator's, and that for electrons is the insulator's conduction edge less the channel's. By our own rule, the glass's valence edge passes over one filled level for every 20 anions, which in oxides usually puts it 0.2 to 0.7 eV under the highest, and with nitrogen can put it further. Its conduction edge passes over up to as many empty levels that are spread over fewer than ten atoms.", "notes_on_the_results": {"caveats": ["Half or more of this design's stacks partly crystallised, so its mean barriers aren't those of a wholly amorphous insulator."]}, "run_times": ["r²SCAN and HSE06 on the channel's crystal (8 atoms): 8 s on 16 vCPUs (Intel Xeon).", "melt, quench and vibrations of the glass with PET-MAD, 6 runs (91 atoms): 1,690 to 2,629 s each on 4 vCPUs (AMD EPYC).", "r²SCAN relaxation of the glass in the DFT code, 6 runs (91 atoms): 607 to 926 s each on 16 vCPUs (AMD EPYC, Intel Xeon).", "levels of the glass in the DFT code, once with HSE06 and twice with dielectric-dependent PBE0, 6 runs (91 atoms): 350 to 591 s each on 16 vCPUs (AMD EPYC, Intel Xeon).", "melt and quench of the insulator on the channel with PET-MAD, 10 runs (268 atoms): 697 to 2,381 s each on 16 vCPUs (AMD EPYC, Intel Xeon).", "r²SCAN relaxation of the stack in the DFT code, 10 runs (364 atoms): 300 to 1,022 s each on 16 vCPUs (AMD EPYC)."]}